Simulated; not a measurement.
{"formula": "Mg3Co2Ga", "space_group": "Fd-3m", "property": "relaxed structure and formation energy", "method": {"name": "r²SCAN", "program": "dft", "known_error": "On magnetic metals in our tests, it missed measured formation enthalpies by 0.08 eV per atom and volumes by 2% on average. Its competing phases and elements may have used any of our builds. Put on one zero, their energies agreed within 0.13 meV per atom in nine of ten, but about one magnetic run in fifty ended in another state."}, "notes": ["A learned potential took the relaxation's first steps, and DFT finished it. No distortion of lower symmetry was looked for, except any that an order of spins or orbitals brings, so the crystal may be unstable against one.", "The hull is built from a list of measured and predicted phases of these elements, in the same method. Most of those were relaxed by a learned potential and then loosely by DFT, which in a few left the potential's cell as it was.", "In our tests the cohesive energies of 22 transition metals missed by 0.4 eV per atom on average, and a compound carries its elements' errors in proportion.", "The states at the Fermi level are averaged over about 0.1 eV.", "The formation energy is relative to hcp Mg, ferromagnetic fcc Co (lower in r²SCAN than its usual form) and α-Ga.", "Our list of phases has no other structure of this formula, so none was compared.", "r²SCAN puts the magnetic metals Cr, Fe and Co too low in energy beside many of their compounds, so one that has been made can seem unstable, most of all where that element is among its competing phases. In our tests, the formation energies of CoSb, Co₂P, Zr₂Co, HfCo₂, FeGe, FeSi and Cr₃Si lay about 0.1 to 0.2 eV per atom above measured ones, but those of Pt's alloys with Cr or Fe (CrPt₃, FePt, FePt₃ and Fe₃Pt) lay about as far below.", "r²SCAN can give a metal moments that are too large, or that the real one lacks, and can choose the wrong order."], "caution": "Some of these results are doubtful; see the notes after them.", "values": {"formation_energy_eV_per_atom": -0.069, "energy_above_hull_meV_per_atom": 52, "cohesive_energy_eV_per_atom": 2.97, "band_gap_eV": 0.0, "states_at_fermi_level_per_eV_per_atom": 0.4, "unenhanced_sommerfeld_coefficient_mJ_per_K2_per_mol_of_atoms": 0.93, "density_g_per_cm3": 4.53, "volume_Å3_per_atom": 15.9, "magnetic_order": "ferrimagnetic", "kind_of_order_is_decided_in_this_method": true, "net_moment_μB_per_formula_unit": 1.2, "dimensions_of_bonding": 3, "is_polar": false, "nearest_neighbours_Å": {"Co–Ga": 2.46, "Mg–Co": 2.81}, "neighbours": {"Mg": "4 Co (2 at 2.81 and 2 at 2.89 Å), 2 Ga at 2.89 Å and 8 Mg (4 at 3.01 and 4 at 3.20 Å)", "Co": "3 Ga at 2.46 Å, 3 Co at 2.55 Å and 6 Mg (3 at 2.81 and 3 at 2.89 Å) [icosahedron]", "Ga": "6 Co at 2.46 Å and 6 Mg at 2.89 Å [icosahedron]"}, "lowest_mixture_of_other_formulas": [{"formula": "Mg2Co3Ga", "space_group": "R-3m", "share_of_atoms": 0.667, "formation_energy_eV_per_atom": -0.141, "structure_is_from": "our own calculations"}, {"formula": "Mg5Ga2", "space_group": "Ibam", "share_of_atoms": 0.194, "formation_energy_eV_per_atom": -0.142, "structure_is_from": "the Materials Project"}, {"formula": "Mg", "share_of_atoms": 0.139}], "energy_above_that_mixture_meV_per_atom": 52}, "structure": {"origin_choice": 2, "cell": {"a": 11.515}, "sites": [["Mg", "48f", 0.4288, 0.125, 0.125], ["Co", "32e", 0.2033, 0.2033, 0.2033], ["Ga", "16c", 0, 0, 0]], "relaxed_in": "r²SCAN", "before_relaxation": {"source": "a guess, made by putting other elements into another crystal's structure, and relaxing or resizing it with learned potentials", "space_group": "Fd-3m", "origin_choice": 2, "cell": {"a": 11.411}, "sites": [["Mg", "48f", 0.4272, 0.125, 0.125], ["Co", "32e", 0.2031, 0.2031, 0.2031], ["Ga", "16c", 0, 0, 0]]}}, "notes_on_the_results": {"notes": ["The relaxed crystal is itself among the listed phases, one built by analogy with a form of Mg₃Ni₂Ga.", "In its magnetic order, a distortion strains the crystal by up to 1.2% and shifts atoms by up to 0.05 Å, which is averaged out in the structure that is given."]}, "run_times": {"relaxation_and_ground_state": ["The learned potential PET-OMat, first guess at the structure, which DFT may not use (24 atoms): 8 s on 4 vCPUs (Intel Xeon).", "r²SCAN single point, 2 runs (24 atoms): 18 s (3×3×3 k-mesh, spin-polarised) and 27 s (5×5×5 k-mesh, light settings) on 4 vCPUs (Intel Xeon).", "r²SCAN single point, 26 runs (spin-polarised): from 6 s (24 atoms, 5×5×5 k-mesh, light settings) to 14 min (96 atoms, 32 k-points, light settings) on 16 vCPUs, summing to 28 min.", "r²SCAN relaxation, 5 runs (spin-polarised): from 16 s (24 atoms, 5×5×5 k-mesh, 5 steps) to 1.7 min (24 atoms, 5×5×5 k-mesh, 6 steps) on 16 vCPUs (AMD EPYC), summing to 4.3 min.", "r²SCAN single point with band energies (24 atoms, 6×6×6 k-mesh, bands at 65 k-points, spin-polarised): 31 s on 16 vCPUs (AMD EPYC).", "Together these used 8.8 vCPU-hours."]}}